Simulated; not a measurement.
{"formula": "CuGaCr4S8", "space_group": "F-43m", "property": "dielectric response", "method": {"name": "r²SCAN finite displacements for the vibrations and the Born charges, by forces and Berry phases, and HSE06 perturbation theory for the electronic permittivity, at 0 K, in its magnetic order and averaged over that order's domains", "program": "dft", "known_error": "In our tests of this method on magnetic insulators in which HSE06 gave a value, most of them with a U, the electronic permittivity was typically 5% from the measured one (12 crystals, whose mean errors reached 10%), and the static one typically 7% (15, many measured at room temperature, whose mean errors reached 21%)."}, "notes": ["Perturbation theory here doesn't take r²SCAN with spin, so the electronic permittivity is HSE06's, on the same structure.", "The indices and the reflectance, at normal incidence, hold well below the gap and above the vibrations, and the polarisability is by Clausius and Mossotti's relation.", "Tensors have x along a and y in the plane of a and b, and a Born tensor is that of the atom at its site's listed position, with a row for each direction of the field. An element's sites are numbered in the structure's order.", "The listed frequencies are harmonic, at Γ and transverse, with each degenerate set given once. Stability away from Γ wasn't calculated.", "The static permittivity is for a cell that keeps its shape, so it leaves out any part from a piezoelectric strain.", "The remaining notes are on the crystal's structure and ground state.", "r²SCAN can choose the wrong magnetic order, or give one to a crystal that really has none."], "caution": "Some of these results are doubtful; see the notes after them.", "structure": {"cell": {"a": 9.942}, "sites": [["Cu", "4a", 0, 0, 0], ["Ga", "4c", 0.25, 0.25, 0.25], ["Cr", "16e", 0.6283, 0.6283, 0.6283], ["S", "16e", 0.3831, 0.3831, 0.3831], ["S", "16e", 0.8669, 0.8669, 0.8669]], "relaxed_in": "r²SCAN", "starting_structure": "a calculated one from the Materials Project"}, "values": {"static_permittivity": 10.3, "electronic_permittivity": 8.16, "ionic_permittivity": 2.17, "refractive_index": 2.86, "principal_refractive_indices": [2.856, 2.856, 2.856], "birefringence": 0.0, "reflectance_below_the_gap": 0.232, "electronic_polarisability_Å3_per_formula_unit": 41.3, "static_permittivity_tensor": [[10.3, 0, 0], [0, 10.3, 0], [0, 0, 10.3]], "electronic_permittivity_tensor": [[8.16, 0, 0], [0, 8.16, 0], [0, 0, 8.16]], "born_charges_e": [{"site": "Cu", "mean": 0.5}, {"site": "Ga", "mean": 3.07}, {"site": "Cr", "mean": 2.19, "tensor": [[2.19, 0.49, 0.49], [0.49, 2.19, 0.49], [0.49, 0.49, 2.19]]}, {"site": "S1", "mean": -1.89, "tensor": [[-1.89, -0.21, -0.21], [-0.21, -1.89, -0.21], [-0.21, -0.21, -1.89]]}, {"site": "S2", "mean": -1.2, "tensor": [[-1.2, 0.21, 0.21], [0.21, -1.2, 0.21], [0.21, 0.21, -1.2]]}], "infrared_active_frequencies_cm-1": [122, 138, 237, 301, 334, 353, 378], "permittivity_that_each_adds": [0.02, 0.11, 0.0, 0.38, 0.96, 0.33, 0.38], "other_optical_frequencies_cm-1": [142, 205, 243, 256, 292, 311, 316, 382, 388], "highest_polar_longitudinal_frequency_cm-1": 396}, "ground_state": {"method": "r²SCAN", "program": "dft", "energy_above_hull_meV_per_atom": 0, "magnetic_order": "antiferromagnetic"}, "notes_on_the_results": {"notes": ["Of the 2.17 that the ions add to the mean permittivity, 0.96 comes from the vibration at 334 cm⁻¹ (kinetic energy 54% S and 45% Cr), 0.38 from that at 301 cm⁻¹ (83% S) and 0.38 from that at 378 cm⁻¹ (65% S and 32% Cr). The lowest vibration that adds 0.1 or more is at 138 cm⁻¹ (55% Ga, 24% S and 19% Cr), and adds 0.11. The polar vibrations' mean frequency, weighted by what each adds and taken over inverse squares, is 302 cm⁻¹. That leaves out those under 138 cm⁻¹, which together add only 0.02.", "The lowest optical vibration's kinetic energy is 77% Cu and 13% S, and the highest one's 99% S.", "Where the gap without exact exchange is narrow or closed, as it is here, HSE06's electronic permittivity can be far off.", "For comparison, the crystal was relaxed again and calculated wholly in PBEsol, with a U of 2.8 eV on Cr. Its volume there is 1.2% smaller. Its gap on the k-mesh is then 0.94 eV. That gives a mean electronic permittivity of 10.95 and a static one of 12.6, with the lowest vibration at 124 cm⁻¹. That relaxation, and any run in PBEsol with phonons or Berry phases, count in this record's times, but not in its values.", "The remaining notes are on the crystal's structure and ground state.", "Without a U, the gap in r²SCAN of a compound with moments on an open d shell can be several times too narrow."]}, "run_times": {"this_property": ["r²SCAN finite-difference Γ-point phonons with their ground state (28 atoms, 64 k-points, spin-polarised): 14 min on 16 vCPUs (AMD EPYC).", "r²SCAN single point with Berry-phase polarisation, 17 runs (28 atoms, 144 k-points, spin-polarised): 39 s to 2.4 min each on 16 vCPUs (AMD EPYC), summing to 28 min.", "HSE06 single point (28 atoms, 3×3×3 k-mesh, spin-polarised): 93 s on 16 vCPUs (AMD EPYC).", "HSE06 DFPT permittivity and Born charges with their ground state (28 atoms, 3×3×3 k-mesh, further k-points of its own for the field's response, spin-polarised): 31 min on 32 vCPUs (AMD EPYC).", "PBEsol+U single point (28 atoms, 36 k-points, spin-polarised): 35 s on 4 vCPUs (AMD EPYC).", "PBEsol+U single point, 2 runs (28 atoms, spin-polarised): 20 s (96 k-points) and 24 s (128 k-points) on 16 vCPUs (AMD EPYC).", "PBEsol+U relaxation (28 atoms, 36 k-points, spin-polarised, 5 steps): 23 s on 16 vCPUs (AMD EPYC).", "PBEsol+U single point with band energies, 2 runs (28 atoms, 96 k-points, spin-polarised): 23 s (bands at 3 k-points) and 42 s (bands at 39 k-points) on 16 vCPUs (AMD EPYC).", "PBEsol+U DFPT Γ-point phonons, permittivity and Born charges with their ground state (28 atoms, 64 k-points, further k-points of its own for the field's response, spin-polarised): 6.0 min on 16 vCPUs (AMD EPYC).", "Together these used 31 vCPU-hours."]}}